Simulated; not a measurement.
{"formula": "BaTi8O16", "space_group": "C2/c", "property": "magnetic ground state among collinear orders", "method": {"name": "r²SCAN+U (U = 1.4 eV on Ti)", "program": "dft", "known_error": "On oxides and halides with a U in our tests, it told rightly whether a magnet has a net moment or is an antiferromagnet in 158 of 184, missed measured ordered moments by 0.3 μB on average, and gave an order to 10 of 11 that really have none. Its competing phases and elements may have used one too. Put on one zero, their energies agreed within 0.13 meV per atom in nine of ten, but about one magnetic run in fifty ended in another state."}, "notes": ["The moments are spins alone, and a site's is that within a sphere whose radius is about 0.4 of its atom's shortest bond.", "A label such as Ti1 counts that element's sites, in the structure's order.", "A U can give moments to a compound with one d electron that really has none, as it does the metal SrVO₃, and VO₂, whose ions really pair."], "caution": "Some of these results are doubtful; see the notes after them.", "structure": {"cell": {"a": 20.043, "b": 5.958, "c": 14.206, "beta": 133.7}, "sites": [["Ba", "4e", 0, 0.1285, 0.25], ["Ti", "8f", 0.0867, 0.3678, 0.0758], ["Ti", "8f", 0.0937, 0.1208, 0.5907], ["Ti", "8f", 0.2311, 0.3754, 0.8902], ["Ti", "8f", 0.2442, 0.1246, 0.3981], ["O", "8f", 0.0234, 0.1273, 0.9493], ["O", "8f", 0.0251, 0.378, 0.4537], ["O", "8f", 0.1421, 0.1386, 0.2143], ["O", "8f", 0.1473, 0.3877, 0.7112], ["O", "8f", 0.1791, 0.3727, 0.4091], ["O", "8f", 0.1801, 0.1222, 0.9072], ["O", "8f", 0.1903, 0.1223, 0.5872], ["O", "8f", 0.1928, 0.371, 0.0934]], "relaxed_in": "r²SCAN+U (U = 1.4 eV on Ti)", "starting_structure": "a calculated one from the Materials Project"}, "values": {"magnetic_order": "antiferromagnetic", "kind_of_order_is_decided_in_this_method": true, "net_moment_μB_per_formula_unit": 0.0, "site_moments_μB": {"Ti1": [0.07, -0.07], "Ti2": [0.55, -0.55], "Ti4": [0.03, -0.03]}, "list_of_orders": [{"order": "the ground state's order (spins opposed in all of the Ti2–Ti2 pairs at 3.08 Å, none at 5.28 Å, half at 5.42 Å and none at 7.25 Å)", "energy_meV_per_magnetic_atom": -6.4}, {"order": "spins opposed in all of the Ti2–Ti2 pairs at 3.08 Å, none at 5.28 Å, half at 5.42 Å and all at 7.25 Å", "energy_meV_per_magnetic_atom": -6.4}, {"order": "spins opposed in all of the Ti2–Ti2 pairs at 3.08 Å, all at 5.28 Å, none at 5.42 Å and none at 7.25 Å", "energy_meV_per_magnetic_atom": -4.3}, {"order": "spins opposed in all of the Ti2–Ti2 pairs at 3.08 Å, all at 5.28 Å, none at 5.42 Å and all at 7.25 Å", "energy_meV_per_magnetic_atom": -4.1}, {"order": "parallel spins", "energy_meV_per_magnetic_atom": 0}]}, "ground_state": {"method": "r²SCAN+U", "program": "dft", "energy_above_hull_meV_per_atom": 3}, "notes_on_the_results": {"notes": ["By their coarse meshes of k-points, the list's energies can be several meV off.", "The crystal's relaxation began in space group C2 with 50 atoms in the primitive cell, and ended within 0.03 Å of the higher symmetry of space group C2/c.", "Spins are opposed in all of the Ti2–Ti2 pairs at 3.07 Å.", "This is the lowest state found from 14 collinear starts. The list's distances and energies, per magnetic atom, are from rougher runs with fewer k-points, on the structure relaxed from parallel spins. With the two compared states relaxed and with the full k-points, this state lies 7.2 meV per magnetic atom below parallel spins. The list leaves out further states, from −3.7 up. The atoms that count as magnetic here are 1/4 of the Ti.", "The electrons with a U may settle in several states, and this is the lowest that a search found in this cell."]}}